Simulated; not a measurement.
{"formula": "UIr2Ge2", "space_group": "P4/nmm", "property": "Mössbauer parameters", "of": {"nucleus": "193Ir"}, "method": {"name": "r²SCAN", "program": "dft", "known_error": "These runs use the DFT code's usual PAW data, as the ground state did."}, "notes": ["The hyperfine field rests on the calculated magnetic order, leaves out its orbital and dipolar parts, which can be as large, and isn't given as a value. It has hardly been tested at this nucleus, and may be several times off.", "Spin–orbit coupling is left out, which can move the gradients at and beside U and Ir. In our tests it moved some heavy elements' by next to nothing, and Bi's in Bi₂Se₃ by over half.", "The gradients are those of the magnetic state, whose order, uneven filling of the orbitals or slight distortion can give a site a gradient or an asymmetry that the structure's symmetry forbids.", "The remaining notes are on the crystal's structure and ground state.", "A partly filled 5f shell has several states in r²SCAN, and a calculation can end in one that is up to 0.1 eV per atom above the lowest, with another gap and another ranking of the magnetic orders. In our tests, r²SCAN's volumes for metals with moments on uranium ran from 4% too small to 7% too large.", "DFT can miss strong correlation in the 5f bands of uranium, so the real states at the Fermi level may be quite different.", "r²SCAN can give a metal moments that are too large, or that the real one lacks, and can choose the wrong order."], "caution": "The crystal's structure or ground state is in some doubt; see the notes after the results.", "structure": {"origin_choice": 2, "cell": {"a": 4.23, "c": 10.027}, "sites": [["U", "2c", 0.25, 0.25, 0.2545], ["Ir", "2a", 0.75, 0.25, 0], ["Ir", "2c", 0.25, 0.25, 0.628], ["Ge", "2b", 0.75, 0.25, 0.5], ["Ge", "2c", 0.25, 0.25, 0.8677]], "relaxed_in": "r²SCAN", "starting_structure": "a calculated one from the Materials Project"}, "values": {"sites": {"Ir1": {"isomer_shift_mm_per_s": -0.48, "quadrupole_splitting_mm_per_s": -1.09, "Vzz_1e21_V_per_m2": -7.09, "asymmetry": 0, "Vzz_axis": "along c", "contact_hyperfine_field_T": null}, "Ir2": {"isomer_shift_mm_per_s": 0.79, "quadrupole_splitting_mm_per_s": -0.69, "Vzz_1e21_V_per_m2": -4.5, "asymmetry": 0, "Vzz_axis": "along c (towards a neighbouring Ge)", "contact_hyperfine_field_T": null}}, "mean_isomer_shift_mm_per_s": 0.16}, "ground_state": {"method": "r²SCAN", "program": "dft", "energy_above_hull_meV_per_atom": 0, "magnetic_order": "antiferromagnetic"}, "notes_on_the_results": {"notes": ["The parameters are for atoms at rest. Velocities are for the γ ray of 73 keV. The splitting has the sign of eQVzz, for the ground level's tabulated quadrupole moment Q of +751 mb (Stone, IAEA, INDC(NDS)-0833, 2021). A site's number counts its element's sites in the structure's order.", "At Ir1 the calculation gives a contact hyperfine field of zero.", "At Ir2 the calculation gives a contact hyperfine field of size 19.4 T.", "By Löwdin's projections in the DFT code, Ir1's d orbitals hold 8.02 electrons, and dxy + dx²−y² − (dxz + dyz)/2 − dz² is −0.16, with z along the axis of Vzz; Ir2's d orbitals hold 8.07 electrons, and dxy + dx²−y² − (dxz + dyz)/2 − dz² is −0.09, with z along the axis of Vzz. These counts move charge from anions to cations, so they compare only between sites with like neighbours, and to about 0.03 electron. A positive imbalance makes Vzz more positive, but uneven p orbitals, which aren't counted, often outweigh it.", "The isomer shift is against Ir metal, from the density at the nucleus by a straight line that is fitted to the measured shifts of 7 sites. So few sites make the known error itself unsure, and five of them are complex ions, which we calculated in salts of our own choice.", "The remaining notes are on the crystal's structure and ground state.", "The ground state's moments on uranium are the spins alone, without the orbital moments that spin–orbit coupling brings. The real moments on uranium, and their order, may be quite different, and in many such metals they vanish."]}, "run_times": {"this_property": ["r²SCAN single point with electric field gradients (10 atoms, 2,250 k-points, spin-polarised): 4.8 min on 16 vCPUs (Intel Xeon).", "r²SCAN single point with electric field gradients on a coarser k-mesh as a check (10 atoms, 1,024 k-points, spin-polarised): 3.5 min on 4 vCPUs (Intel Xeon).", "r²SCAN single point (10 atoms, 576 k-points, spin-polarised): 57 s on 16 vCPUs (AMD EPYC).", "Together these used 1.8 vCPU-hours."]}}